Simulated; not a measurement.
{"fragment": "Hf(CH2)(CH3)", "formula": "HfC2H5", "face": "HfSi(210)", "about": "Part of a network of reactions for the thermal atomic layer deposition of HfSi on itself. The slab was cut from the crystal at rev-vdW-DF2's lattice (a = 6.878, b = 3.778, c = 5.234 Å), and is 6.0 Å thick, with its lowest 42% of atoms held and Si outermost. In rev-vdW-DF2 it had the lowest surface energy of 39 endings of 9 low-index faces that aren't polar, each in its smallest cell, at chemical potentials midway between those of the film's equilibria with its two neighbouring solids. In rev-vdW-DF2's tests of this slab with Cl, CO and an adatom, a finer k-mesh than the energies' moved an energy of adsorption by up to 0.004 eV (0.2%), a wider cell (where the site was the same) by 0.009 eV (0.5%), and more held layers by 0.07 eV (4.1%), where the percentages are of those energies' mean size.", "method": "Plane-wave PAW DFT. rev-vdW-DF2 made the structures and vibrations, from starts that learned potentials proposed, and r²SCAN+rVV10, optB88-vdW and RPBE are single points on those structures. optB88-vdW is close kin to rev-vdW-DF2, so their agreement shows little, and RPBE has no dispersion, so it binds large fragments too weakly. A star marks what is adsorbed. Each fragment is alone in its cell on a clean face, where a film that grows is crowded and rough. Energies are electronic, with no zero-point energy unless they say so. The slab is Hf24Si24, with its lowest 20 atoms held, in a cell of 1.07 nm² by 22.5 Å, with a dipole correction. Its k-mesh is 2×2 shifted for structures and 3×3 for energies, which are extrapolated from a Gaussian smearing of 0.2 eV. Each energy had a search for lower electronic states. rev-vdW-DF2's also tested for a magnet, and the other methods have spin only where it found one. Free molecules and solids were relaxed in rev-vdW-DF2 too, in cells and meshes of their own, and each method has one cutoff for them and the slab. Atoms count as bonded within 1.22 times the sum of their covalent radii plus 0.1 Å, and hollows of different stacking aren't told apart. Wavenumbers are with the slab held still, so by the reduced mass the stretch of a bond to one of its atoms is too low, by up to about half where that atom is much the lighter.", "search": "The learned potential PET-MAD relaxed 112 starts, which were made by docking it at random sites. It then tried 64 changes to the lowest. Another learned potential relaxed 144 more starts. DFT relaxed 5 of the proposed structures.", "known_errors": ["Against 9 binding energies of H, O and small molecules on Ru, Rh and Ir, derived from measurements, the mean absolute error was 0.33 eV (29% of the mean size) in rev-vdW-DF2, 0.49 (43%) in r²SCAN+rVV10, 0.33 (29%) in optB88-vdW and 0.29 (25%) in RPBE. In rev-vdW-DF2, all of them were too strong. RPBE's error is mostly that of NH₃ and two alkanes, which it binds too weakly or not at all. In rev-vdW-DF2, 7 differences between them of over 0.2 eV (0.61 on average) were 25% off, and 100% had the right sign. So rev-vdW-DF2 missed our pass mark (0.2 eV and 25%, with differences under 50% off and 85% right in sign). Trends between faces are barely tested. No measured case had a halogen, a precursor or a large ligand, or was on Mo or a compound.", "In all 26 whole reactions that were checked against tabulated enthalpies (of metal halides, carbonyls and RuO₄), all four methods put the way from the gaseous precursor to the film too far uphill, by a mean 1.6 to 1.9 eV a molecule (47% to 57% of the mean size). Their spread doesn't show this error, and how it's shared among the steps is unknown.", "A random 75 early fragments were searched again, about three times as hard and from another seed. In rev-vdW-DF2 that found a state over 0.1 eV lower (3% of a mean formation energy) in 6 of them, by at most 0.8 eV. The larger ones among them had had about 50 to 65 starts on PET-MAD, where later ones have 112."], "formation_energy_eV": {"reaction": "Hf(solid) + 2 CH4(g) → Hf(CH2)(CH3)* + 1.5 H2(g)", "rev-vdW-DF2": 1.05, "r²SCAN+rVV10": 1.08, "optB88-vdW": 1.07, "RPBE": 1.99, "range": "0.94 eV, 72% of their mean size (0.03 eV without RPBE)", "signs": "agree"}, "in_rev-vdW-DF2": {"bonded": "Hf to 4 Hf and 2 Si; C to 2 Hf; C to 1 Hf", "bonds_to_the_slab_Å": {"Hf1–Si(s)": [2.55, 2.73], "Hf1–Hf(s)": [3.03, 3.35, 3.44, 3.49], "C2–Hf(s)": [2.42, 2.56], "C5–Hf(s)": [2.53]}, "own_bonds_Å": {"Hf1–C2": 2.16, "C2–H3": 1.12, "C2–H4": 1.12, "Hf1–C5": 2.23, "C5–H6": 1.1, "C5–H7": 1.12, "C5–H8": 1.12}, "bader_charge_e": -0.18, "bader_charges_e": {"Hf1": 1.43, "C2": -1.01, "H3": 0.01, "H4": -0.01, "C5": -0.6, "H6": 0.04, "H7": -0.02, "H8": -0.02}, "work_function_eV": {"clean": 4.4, "with_it": 3.62}, "d_band_centre_of_the_bonded_atoms_when_clean_eV": 1.42, "largest_move_of_a_slab_atom_Å": 0.42, "wavenumbers_cm-1": "72 92 133 145 178 238 281 290 329 347 490 505 509 568 723 1155 1255 1352 1356 2746 2773 2832 2834 2946", "poses_and_their_eV_above_it_on_the_structures_mesh": [["Hf to 4 Hf and 2 Si; C to 2 Hf; C to 1 Hf", 0.0], ["Hf to 4 Hf and 2 Si; C to 1 Hf (×2)", 0.02], ["Hf to 4 Hf and 2 Si; C to 1 Hf (×2)", 0.18], ["Hf to 4 Hf and 2 Si; C to 2 Hf; H to 1 Hf", 0.36], ["Hf to 3 Hf and 2 Si; C to 1 Hf", 0.43]], "structure_Å": "Hf1 0.00 0.00 1.43; C2 2.12 -0.37 1.36; H3 2.59 -1.16 1.99; H4 2.74 0.53 1.62; C5 -0.50 2.05 2.16; H6 -0.72 3.13 2.10; H7 -1.36 1.61 2.73; H8 0.41 1.97 2.79; Si(s) 0.07 -0.08 -1.12; Hf(s) -2.56 -0.06 -0.87; Hf(s) 2.54 1.03 -0.74; Hf(s) -0.43 2.43 -0.34; Hf(s) 1.95 -2.07 -0.35; Si(s) -0.79 -2.23 0.05"}, "run_times": ["a search for a fragment's poses with the learned potential PET-MAD (56 atoms): 295 s on 16 vCPUs (Intel Xeon).", "relaxations with a learned potential, and not DFT (56 atoms): 32 s on one shared H100.", "rev-vdW-DF2 relaxation of a slab, 6 runs (48 to 56 atoms): 69 to 234 s each on 16 vCPUs (AMD EPYC, Intel Xeon).", "rev-vdW-DF2 single point on a slab, with a search for lower electronic states, 4 runs (48 to 56 atoms): 25 to 611 s each on 16 vCPUs (Intel Xeon).", "r²SCAN+rVV10 single point on a slab, with a search for lower electronic states, 2 runs (48 to 56 atoms): 90 to 186 s each on 16 vCPUs (AMD EPYC).", "optB88-vdW single point on a slab, with a search for lower electronic states, 2 runs (48 to 56 atoms): 50 to 53 s each on 16 vCPUs (AMD EPYC, Intel Xeon).", "RPBE single point on a slab, with a search for lower electronic states, 2 runs (48 to 56 atoms): 24 to 109 s each on 16 vCPUs (AMD EPYC, Intel Xeon).", "rev-vdW-DF2 force constants of an adsorbate by finite differences in the DFT code, 2 runs (56 atoms): 213 to 229 s each on 16 vCPUs (AMD EPYC)."]}